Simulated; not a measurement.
{"series": "Exchange of hydroxide, oxide or water for C₂H₄O₂, to give M(VI) with 2 × acetate, at a net charge of −1", "what_changes": "the element M", "about": "These values are gathered from the members' own records, and the series may have further members that aren't given here. A pair of members is compared in the methods that have both. The methods disagree on it if two put it in opposite orders, each by more than any stated margin, and it's otherwise too close to tell if one is within that margin. Signs are counted likewise. A percentage is null where the mean size is within the margin. Agreement between methods doesn't show that they're right.", "quantities": [{"quantity": "log₁₀ K of exchange, with 12 outer waters", "methods_and_checks": ["Single points in def2-TZVPD and SMD water, with any CCSD(T) in a local approximation (DLPNO) and near its basis limit, on B3LYP-D4's structures and vibrations of the lowest forms that a learned potential proposed, at 25 °C. Any CCSD(T) has ωB97M-V's outer waters. All methods share their arrangements, which scatter by about 6 kJ/mol a solute, so small differences between members may be chance. We found too few measured constants of this sort to check it. As a rough guide, this is the check of our binding constants. Against 553 binding constants that were measured, or follow from measured constants, ωB97M-V's values with 12 outer waters were 2.5 powers of ten off on average (50% of their mean size), with a mean error of +1.8.", {"for": ["W"], "about": "The local approximation can err more for a metal's oxo ions than for other species. On seven such reactions it was within 0.04 eV of canonical CCSD(T) for four, and off by 1.0, 2.2 and 2.3 powers of ten for the rest, the last being for HMnO₄'s pKa with no outer waters, which it puts at −2.0 against the canonical −4.3 (about 50% off)."}], "members": [{"member": "Mo", "note": "[MoO₃(C₂H₃O₂)(H₂O)]⁻ + C₂H₄O₂ ⇌ [MoO₃(C₂H₃O₂)(C₂H₄O₂)]⁻ + H₂O.", "ωB97M-V": -0.5, "PBE0-D3(BJ)": -0.4, "r²SCAN-D4": -0.7}, {"member": "Te", "note": "[TeO(C₂H₃O₂)(OH)₄]⁻ + C₂H₄O₂ ⇌ [TeO(C₂H₃O₂)₂(OH)₃]⁻ + H₂O.", "ωB97M-V": -4.4, "PBE0-D3(BJ)": -4.0, "r²SCAN-D4": -5.1, "CCSD(T)": -4.3}, {"member": "W", "note": "[WO₂(C₂H₃O₂)(OH)₂(H₂O)]⁻ + C₂H₄O₂ ⇌ [WO₂(C₂H₃O₂)₂(OH)(H₂O)]⁻ + H₂O.", "ωB97M-V": 0.8, "PBE0-D3(BJ)": 0.7}]}, {"quantity": "log₁₀ K of exchange, with no outer waters", "methods_and_checks": ["Single points in def2-TZVPD and SMD water, with any CCSD(T) in a local approximation (DLPNO) and near its basis limit, on B3LYP-D4's structures and vibrations of the lowest forms that a learned potential proposed, at 25 °C. Each species' form was chosen by ωB97M-V, allowing for outer waters, and so needn't be its lowest without them, or in another method. We found too few measured constants of this sort to check it. As a rough guide, this is the check of our binding constants. Against 553 binding constants that were measured, or follow from measured constants, ωB97M-V's values with no outer waters were 9.3 powers of ten off on average (185% of their mean size), with a mean error of +9.3.", {"for": ["Mo", "W"], "about": "The local approximation can err more for a metal's oxo ions than for other species. On seven such reactions it was within 0.04 eV of canonical CCSD(T) for four, and off by 1.0, 2.2 and 2.3 powers of ten for the rest, the last being for HMnO₄'s pKa with no outer waters, which it puts at −2.0 against the canonical −4.3 (about 50% off)."}], "members": [{"member": "Mo", "note": "[MoO₃(C₂H₃O₂)]⁻ + C₂H₄O₂ ⇌ [MoO₃(C₂H₃O₂)(C₂H₄O₂)]⁻.", "ωB97M-V": -1.1, "PBE0-D3(BJ)": -1.8, "r²SCAN-D4": 0.7, "LC-ωPBE-D3(BJ)": -1.6, "CCSD(T)": -1.0}, {"member": "Te", "note": "[TeO(C₂H₃O₂)(OH)₄]⁻ + C₂H₄O₂ ⇌ [TeO(C₂H₃O₂)₂(OH)₃]⁻ + H₂O.", "ωB97M-V": -3.4, "PBE0-D3(BJ)": -3.0, "r²SCAN-D4": -2.6, "LC-ωPBE-D3(BJ)": -3.6, "CCSD(T)": -3.3}, {"member": "W", "note": "[WO₂(C₂H₃O₂)(OH)₂(H₂O)]⁻ + C₂H₄O₂ ⇌ [WO₂(C₂H₃O₂)₂(OH)(H₂O)]⁻ + H₂O.", "ωB97M-V": -1.3, "PBE0-D3(BJ)": -1.7, "r²SCAN-D4": -1.8, "LC-ωPBE-D3(BJ)": -1.4}]}, {"quantity": "the product's shortest bond from the centre to that ligand, in Å", "methods_and_checks": ["B3LYP-D4 in C-PCM water, with no outer waters. Each species' form was chosen by ωB97M-V, allowing for outer waters, and so needn't be its lowest without them, or in another method."], "members": [{"member": "Mo", "note": "In [MoO₃(C₂H₃O₂)(C₂H₄O₂)]⁻.", "B3LYP-D4": 2.213}, {"member": "Te", "note": "In [TeO(C₂H₃O₂)₂(OH)₃]⁻.", "B3LYP-D4": 2.117}, {"member": "W", "note": "In [WO₂(C₂H₃O₂)₂(OH)(H₂O)]⁻.", "B3LYP-D4": 2.045}]}]}